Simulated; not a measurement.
{"formula": "HgCrIrO6", "space_group": "C2", "property": "Bader charges", "method": {"name": "r²SCAN, with Bader's analysis of the density", "program": "our DFT code", "known_error": "In our tests on over 100 crystals, our DFT code's and VASP's mean charges of an element differed by 0.01 e in the median, and by about 0.3 e at most, in perchlorates, where our DFT code's match a calculation with all the electrons."}, "notes": ["Sites are numbered by element in the order of the structure's list, and are given only where an element's atoms differ by 0.05 e or more.", "A Bader charge is not an oxidation state: in a salt it's usually smaller, and in an alloy it also counts how the atoms share the space.", "Our own script averages the atoms' charges, and gives any maximum of the density on a bond between two like atoms of a non-metal or metalloid to those atoms.", "Electrons between the atoms, as in an electride, count as an atom's unless the density has a maximum there.", "The values leave out spin–orbit coupling.", "The remaining notes are on the crystal's structure and ground state.", "Without a U, r²SCAN can turn an insulating oxide or halide with moments into a metal.", "The magnetic orders were compared without spin–orbit coupling, which is strong on Ir, and can change which is lowest.", "r²SCAN can give a metal moments that are too large, or that the real one lacks, and can choose the wrong order."], "caution": "The crystal's structure or ground state is in some doubt; see the notes after the results.", "values": {"mean_charges_e": {"Hg": 1.25, "Cr": 2.06, "Ir": 2.21, "O": -0.92}, "charges_of_unlike_sites_e": {"O1": -0.95, "O2": -0.91, "O3": -0.9}, "mean_basin_volumes_Å3": {"Hg": 17.9, "Cr": 6.8, "Ir": 10.9, "O": 12.2}}, "structure": {"cell": {"a": 5.04, "b": 8.968, "c": 4.832, "beta": 94.31}, "sites": [["Hg", "2a", 0, 0, 0], ["Cr", "2b", 0, 0.6648, 0.5], ["Ir", "2b", 0, 0.3333, 0.5], ["O", "4c", 0.1377, 0.5017, 0.7225], ["O", "4c", 0.2004, 0.8105, 0.713], ["O", "4c", 0.2075, 0.1867, 0.7116]], "relaxed_in": "r²SCAN", "starting_structure": "a calculated one from the Alexandria database"}, "ground_state": {"method": "r²SCAN", "program": "our DFT code", "energy_above_hull_meV_per_atom": 130, "magnetic_order": "antiferromagnetic"}, "notes_on_the_results": {"notes": ["The remaining notes are on the crystal's structure and ground state.", "The crystal's relaxation began in space group P312 with 9 atoms in the primitive cell, and didn't keep that symmetry.", "Spin–orbit coupling takes the ground state's density of states at the Fermi level from 0.14 to 0.17 per eV per atom."]}, "run_times": {"this_property": ["Our DFT code, r²SCAN single point with Bader charges (18 atoms, 600 k-points, spin-polarised): 2.0 min on 16 vCPUs (Intel Xeon)."]}}